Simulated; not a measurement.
{"material": "amorphous SiO₂/largely crystalline HfO₂ with an oxide layer of 75% Mg and 25% Ba", "family": "dipole layers between amorphous silica and largely crystalline hafnia", "design": {"dopant": "Mg", "codopant": "Ba", "share": 25}, "added_cations_1e14_per_cm2": {"Ba": 1.81, "Mg": 5.44}, "method": "Learned potentials made this structure. NEP89 quenched the two films, and PET-MAD relaxed them, and then, with every mass set to 25 u, melted the middle of the stack at 5000 K, held it at 3200 K for 4.5 ps, cooled it to 1400 K in 9 ps and then to 100 K, and relaxed it. r²SCAN at 500 eV (PAW, Γ point, dipole correction) then relaxed it for up to 12 steps, towards 0.12 eV/Å. Atoms tagged 0 stayed where the potentials put them, and those tagged 2 moved as one body. The undoped stacks' and crystalline oxides' values were calculated beforehand in the DFT code, with the same PAW files. A threshold shift is the vacuum step of a blank, which is the same stack with a layer of HfO₂, less this stack's.", "check_against_measurements": "This method missed its check: for six elements, differences between mean shifts were 0.32 V off, where 0.25 was allowed and predicting no change gives 0.44. That supports a large change's direction, and not its size. The other quantities are unchecked. No measured shift was compared for Ba.", "limits": "There is no silicon channel, gate metal or fixed charge, and the layer was put at the interface by hand. The potentials have no explicit long-range electrostatics. PET-MAD's energies favour large dipoles more than r²SCAN's do, so it probably exaggerates differences between layers. The slab's free faces can set its gap. The melt's height is fixed by an assumed volume for each oxide, which the added thickness mostly repeats.", "note": "This is one small glass. Its step scatters from glass to glass by 0.6 to 1.2 V, depending on the layer, so only the mean of many is a prediction. A state's shares are as the DFT code divides it among the atoms, and another division would give other shares.", "zero_of_the_shifts": "The blank only adds HfO₂ to HfO₂, which should shift nothing, yet its vacuum step lies 0.26 ± 0.05 V from that of the stack with no layer, for an unknown cause. So the zero of these shifts is unsure by about that much, and those from the blank were mostly more negative than the measured ones.", "threshold_shift_of_all_cells_V": {"mean": -0.705, "standard_error": 0.079, "cells": 128, "mean_from_the_stack_with_no_layer": -0.441}, "r2SCAN": {"vacuum_step_hafnia_less_silica_eV": -0.721, "slab_gap_eV": 4.149, "highest_filled_state_shares": {"O": 0.92, "Si": 0.0, "Hf": 0.03, "Ba": 0.01, "Mg": 0.03}, "lowest_empty_state_shares": {"O": 0.39, "Si": 0.0, "Hf": 0.6, "Ba": 0.0, "Mg": 0.0}, "threshold_shift_V": -1.12, "largest_force_left_eV_per_angstrom": 0.05, "dopants": {"Ba": {"effective_coordination_number": 5.84, "oxygen_bond_angstrom": 2.718, "share_of_its_oxygens_on_Si": 0.5, "share_of_its_oxygens_on_Hf": 0.58}, "Mg": {"effective_coordination_number": 3.92, "oxygen_bond_angstrom": 1.998, "share_of_its_oxygens_on_Si": 0.39, "share_of_its_oxygens_on_Hf": 0.67}}, "Si_O_Si_bridges": 44, "oxygens_on_one_Si": 8, "O_O_bonds": 0}, "structure_from_the_learned_potentials": {"cell_angstrom": [10.5, 10.5, 29.0], "elements": "O Si O Si O O Si Si O Si O Si O O O O Si O O O O Si Si O O O Si O O O O O Si O O O O Si O O O O Si O O Si Si Si O O O Si O O Si O O O O O O Si Si O O O O O Si Si Si Si O Hf O O Hf O O O Hf Hf O O O Hf O Hf O Hf O O Hf O O O O Hf O O O O O Hf Hf O O Hf Hf O O Hf Hf O Hf O O Hf O O O O O O O O Hf O Hf O Hf O O O O O O Hf O O O Hf Hf Hf Ba Mg O Ba O Mg O Mg O O Mg O O Mg Mg O", "tags": "0011100001111100010101111001100101010111011010111111001101100000000000111122222221121211112122221211111121212222222221211112222111221212111121111111111111111111", "positions_angstrom": [[10.264, 2.8, 5.67], [2.263, 7.018, 7.214], [2.936, 6.611, 14.903], [7.961, 0.421, 12.182], [5.645, 6.516, 15.241], [3.798, 2.827, 8.459], [10.419, 5.594, 7.71], [8.931, 3.667, 6.179], [3.517, 6.931, 6.211], [4.272, 5.692, 14.88], [5.393, 1.557, 10.229], [4.149, 2.568, 10.044], [7.354, 4.563, 11.986], [5.403, 9.377, 10.921], [2.628, 7.058, 8.795], [5.298, 7.05, 8.035], [6.586, 6.3, 8.627], [1.332, 9.976, 13.878], [7.691, 7.498, 8.692], [8.739, 6.435, 10.816], [1.378, 5.684, 7.031], [0.556, 0.293, 12.759], [5.852, 8.775, 12.379], [9.068, 2.889, 10.332], [0.794, 0.134, 11.176], [4.754, 1.205, 6.518], [3.985, 2.627, 6.855], [7.6, 0.222, 10.588], [2.375, 4.052, 12.321], [5.816, 10.239, 8.488], [1.142, 0.468, 6.3], [4.71, 8.655, 13.452], [9.658, 3.0, 8.74], [6.932, 9.933, 12.965], [2.437, 2.69, 6.306], [4.561, 5.054, 13.347], [10.167, 6.987, 8.486], [7.246, 6.073, 11.376], [4.5, 3.941, 10.856], [9.419, 0.205, 12.839], [7.506, 3.908, 5.392], [1.85, 8.409, 10.787], [6.05, 0.081, 10.039], [3.308, 9.922, 7.61], [9.624, 3.874, 12.841], [5.055, 7.336, 6.448], [0.734, 9.399, 10.179], [9.079, 7.451, 9.575], [6.281, 5.814, 10.109], [7.662, 2.031, 12.475], [9.708, 8.793, 10.197], [3.777, 4.92, 11.939], [1.452, 8.335, 6.706], [1.031, 9.946, 8.707], [2.244, 6.898, 10.364], [2.906, 1.947, 10.905], [5.306, 8.948, 6.224], [1.039, 5.943, 10.669], [6.678, 7.335, 12.212], [5.923, 6.235, 5.582], [10.247, 4.506, 8.892], [1.723, 9.815, 7.285], [6.281, 4.722, 6.154], [6.855, 5.044, 7.643], [4.933, 3.802, 6.226], [8.547, 2.899, 7.561], [9.44, 5.187, 6.489], [0.447, 2.175, 8.155], [0.943, 2.064, 6.585], [4.836, 10.209, 7.183], [2.592, 2.365, 12.459], [8.448, 3.34, 11.854], [2.236, 5.484, 17.799], [0.843, 9.203, 18.094], [0.642, 6.399, 23.544], [0.636, 8.841, 23.606], [9.391, 2.453, 23.183], [2.387, 6.448, 21.586], [4.137, 6.398, 23.543], [2.388, 1.201, 21.601], [2.387, 7.694, 23.175], [4.194, 4.083, 17.986], [7.756, 2.429, 19.313], [9.388, 9.173, 21.792], [4.132, 5.54, 19.748], [5.89, 2.453, 23.183], [4.138, 0.161, 19.881], [5.928, 1.545, 19.388], [7.944, 7.291, 18.415], [2.2, 6.528, 19.463], [5.885, 6.452, 21.585], [5.945, 0.182, 17.826], [0.64, 5.036, 22.067], [2.388, 3.919, 21.786], [7.639, 8.841, 23.608], [0.639, 3.598, 23.602], [5.701, 2.783, 17.638], [9.388, 7.697, 23.176], [7.612, 10.424, 19.911], [1.165, 8.225, 16.418], [9.406, 10.015, 17.976], [5.61, 8.301, 18.814], [4.145, 4.394, 15.878], [9.352, 6.226, 19.476], [4.138, 10.288, 22.084], [0.694, 10.477, 19.925], [9.391, 6.449, 21.589], [0.536, 3.828, 17.99], [7.64, 10.289, 22.086], [5.89, 3.924, 21.788], [7.64, 1.156, 23.56], [2.389, 2.451, 23.184], [0.638, 10.288, 22.084], [9.392, 3.919, 21.784], [7.642, 5.035, 22.065], [0.642, 1.154, 23.56], [4.136, 8.839, 23.604], [9.48, 1.247, 19.328], [4.14, 1.153, 23.559], [7.096, 8.491, 16.269], [4.188, 2.728, 19.657], [0.613, 4.278, 15.946], [0.642, 2.523, 19.692], [5.89, 9.177, 21.796], [7.642, 3.598, 23.598], [5.889, 1.205, 21.601], [5.888, 7.695, 23.175], [2.319, 0.222, 17.863], [7.462, 9.291, 18.084], [9.886, 2.23, 17.555], [4.138, 5.035, 22.067], [2.387, 9.174, 21.793], [7.587, 5.329, 20.05], [9.389, 1.2, 21.603], [0.636, 5.168, 19.92], [7.637, 6.401, 23.538], [2.763, 8.291, 18.812], [2.42, 1.542, 19.491], [9.277, 4.925, 18.004], [0.34, 7.589, 19.191], [4.138, 3.596, 23.6], [7.477, 6.364, 16.288], [4.142, 9.567, 18.058], [6.009, 6.473, 19.449], [1.804, 1.695, 15.598], [9.413, 4.531, 14.956], [3.956, 9.318, 16.108], [5.86, 2.603, 14.839], [9.1, 6.421, 15.305], [1.361, 6.202, 16.082], [3.623, 2.048, 13.607], [5.469, 8.518, 15.211], [2.462, 2.891, 17.825], [1.086, 1.877, 12.908], [0.548, 4.586, 11.774], [5.996, 5.381, 17.821], [7.633, 4.254, 15.829], [7.597, 3.684, 17.766], [2.49, 8.639, 14.888], [3.51, 6.357, 11.27]]}, "structure_after_r2SCAN": {"cell_angstrom": [10.5, 10.5, 29.0], "elements": "O Si O Si O O Si Si O Si O Si O O O O Si O O O O Si Si O O O Si O O O O O Si O O O O Si O O O O Si O O Si Si Si O O O Si O O Si O O O O O O Si Si O O O O O Si Si Si Si O Hf O O Hf O O O Hf Hf O O O Hf O Hf O Hf O O Hf O O O O Hf O O O O O Hf Hf O O Hf Hf O O Hf Hf O Hf O O Hf O O O O O O O O Hf O Hf O Hf O O O O O O Hf O O O Hf Hf Hf Ba Mg O Ba O Mg O Mg O O Mg O O Mg Mg O", "tags": "0011100001111100010101111001100101010111011010111111001101100000000000111122222221121211112122221211111121212222222221211112222111221212111121111111111111111111", "positions_angstrom": [[10.264, 2.8, 5.67], [2.263, 7.018, 7.214], [2.86, 6.559, 14.675], [7.908, 0.411, 12.156], [5.559, 6.479, 15.112], [3.798, 2.827, 8.459], [10.419, 5.594, 7.71], [8.931, 3.667, 6.179], [3.517, 6.931, 6.211], [4.203, 5.653, 14.732], [5.322, 1.503, 10.278], [4.108, 2.536, 10.029], [7.317, 4.539, 11.953], [5.402, 9.302, 10.841], [2.628, 7.058, 8.795], [5.298, 7.05, 8.035], [6.586, 6.3, 8.627], [1.304, 9.982, 13.737], [7.691, 7.498, 8.692], [8.719, 6.403, 10.804], [1.378, 5.684, 7.031], [0.48, 0.323, 12.683], [5.811, 8.745, 12.315], [9.027, 2.866, 10.292], [0.673, 0.197, 11.098], [4.754, 1.205, 6.518], [3.985, 2.627, 6.855], [7.577, 0.21, 10.559], [2.308, 4.076, 12.214], [5.816, 10.239, 8.488], [1.142, 0.468, 6.3], [4.62, 8.621, 13.326], [9.658, 3.0, 8.74], [6.851, 9.936, 12.914], [2.437, 2.69, 6.306], [4.557, 4.999, 13.231], [10.167, 6.987, 8.486], [7.222, 6.057, 11.371], [4.465, 3.921, 10.793], [9.355, 0.198, 12.828], [7.506, 3.908, 5.392], [1.898, 8.5, 10.776], [6.024, 0.061, 10.036], [3.308, 9.922, 7.61], [9.592, 3.867, 12.763], [5.055, 7.336, 6.448], [0.715, 9.415, 10.171], [9.078, 7.432, 9.581], [6.256, 5.818, 10.102], [7.625, 2.025, 12.428], [9.71, 8.766, 10.208], [3.736, 4.907, 11.852], [1.452, 8.335, 6.706], [1.031, 9.946, 8.707], [2.236, 6.968, 10.365], [2.801, 1.958, 10.807], [5.306, 8.948, 6.224], [0.974, 6.097, 10.699], [6.67, 7.322, 12.208], [5.923, 6.235, 5.582], [10.247, 4.506, 8.892], [1.723, 9.815, 7.285], [6.281, 4.722, 6.154], [6.855, 5.044, 7.643], [4.933, 3.802, 6.226], [8.547, 2.899, 7.561], [9.44, 5.187, 6.489], [0.447, 2.175, 8.155], [0.943, 2.064, 6.585], [4.836, 10.209, 7.183], [2.495, 2.387, 12.353], [8.411, 3.324, 11.799], [2.133, 5.474, 17.556], [0.75, 9.177, 17.829], [0.544, 6.368, 23.276], [0.538, 8.81, 23.338], [9.293, 2.422, 22.915], [2.289, 6.418, 21.317], [4.039, 6.367, 23.274], [2.29, 1.17, 21.333], [2.289, 7.664, 22.906], [4.104, 4.063, 17.797], [7.669, 2.398, 19.067], [9.29, 9.142, 21.524], [4.038, 5.528, 19.486], [5.792, 2.422, 22.915], [4.045, 0.14, 19.625], [5.836, 1.512, 19.137], [7.848, 7.296, 18.2], [2.094, 6.514, 19.209], [5.787, 6.422, 21.316], [5.85, 0.159, 17.56], [0.542, 5.005, 21.799], [2.29, 3.888, 21.518], [7.541, 8.81, 23.339], [0.541, 3.567, 23.334], [5.604, 2.757, 17.417], [9.29, 7.666, 22.908], [7.515, 10.39, 19.645], [1.083, 8.195, 16.169], [9.319, 9.999, 17.714], [5.514, 8.27, 18.528], [4.04, 4.354, 15.708], [9.258, 6.213, 19.223], [4.04, 10.257, 21.815], [0.601, 10.451, 19.66], [9.293, 6.418, 21.32], [0.438, 3.821, 17.765], [7.542, 10.258, 21.818], [5.792, 3.893, 21.52], [7.542, 1.125, 23.292], [2.291, 2.42, 22.916], [0.54, 10.257, 21.816], [9.294, 3.888, 21.516], [7.544, 5.004, 21.797], [0.544, 1.123, 23.292], [4.038, 8.808, 23.336], [9.385, 1.217, 19.063], [4.042, 1.122, 23.291], [7.076, 8.462, 16.01], [4.098, 2.701, 19.436], [0.552, 4.245, 15.725], [0.524, 2.501, 19.453], [5.792, 9.146, 21.528], [7.544, 3.567, 23.33], [5.791, 1.174, 21.333], [5.79, 7.664, 22.906], [2.22, 0.206, 17.618], [7.372, 9.283, 17.814], [9.802, 2.218, 17.297], [4.04, 5.004, 21.799], [2.289, 9.143, 21.524], [7.502, 5.3, 19.781], [9.291, 1.169, 21.334], [0.528, 5.138, 19.645], [7.539, 6.37, 23.27], [2.662, 8.27, 18.568], [2.311, 1.515, 19.25], [9.17, 4.951, 17.71], [0.242, 7.57, 18.929], [4.04, 3.565, 23.332], [7.454, 6.334, 16.089], [4.044, 9.538, 17.837], [5.925, 6.458, 19.197], [1.749, 1.699, 15.446], [9.335, 4.467, 14.791], [3.873, 9.282, 15.902], [5.8, 2.584, 14.675], [9.052, 6.376, 15.076], [1.266, 6.182, 15.842], [3.55, 2.046, 13.466], [5.39, 8.454, 15.075], [2.36, 2.889, 17.636], [0.996, 1.909, 12.82], [0.482, 4.709, 11.76], [5.923, 5.338, 17.6], [7.537, 4.236, 15.613], [7.484, 3.688, 17.561], [2.453, 8.61, 14.665], [3.493, 6.362, 11.224]]}, "run_times": ["melt and quench of 2 cells with the learned potential PET-MAD, 64 runs (160 atoms): 1,922 to 4,741 s each on 4 vCPUs (AMD EPYC, Intel Xeon).", "r²SCAN relaxation, 128 runs (160 atoms): 96 to 1,049 s each on 16 vCPUs (AMD EPYC, Intel Xeon).", "HSE06 single point, 4 runs (160 atoms): 416 to 700 s each on 16 vCPUs (AMD EPYC, Intel Xeon)."]}